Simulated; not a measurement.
{"formula": "Ac2SeS2", "space_group": "P-3m1", "property": "refractive index and optical absorption", "method": {"name": "r²SCAN+rVV10 by independent particles, moved to HSE06's gap, without excitons, local fields, phonons or spin–orbit coupling", "program": "dft", "known_error": "In our tests on 54 crystals with direct gaps over 1.2 eV, it missed the refractive index measured below the gap by 3% on average, while Abbe numbers were about a quarter too high, and absorption near the edge was often only half the measured."}, "notes": ["The onsets share the error of HSE06's gap. In our tests on 150 semiconductors to which it gave 1 to 4 eV, HSE06 missed the measured gap by 0.3 eV on average, and was up to about 1 eV too narrow in ionic ones.", "The remaining notes are on the crystal's structure and ground state.", "The gap in r²SCAN+rVV10 is typically 20 to 30% too narrow, by our tests."], "caution": "Some of these results are doubtful; see the notes after them.", "values": {"refractive_index_at_long_wavelengths": 2.38, "electronic_permittivity": 5.69, "refractive_index_at_589_nm": 2.51, "refractive_index_at_589_nm_by_polarisation": {"across c": 2.52, "along c": 2.49}, "birefringence_at_long_wavelengths": 0.027, "birefringence_at_589_nm": 0.027, "abbe_number": 15, "onset_of_direct_absorption_at_1_per_μm_eV": 3.66, "onset_above_band_gap_eV": 0.42, "onset_of_direct_absorption_at_10_per_μm_eV": 4.02, "direct_absorption_at_589_nm_per_μm": 0, "efficiency_of_an_ideal_solar_cell_0.5_μm_thick_by_direct_absorption_percent": 0.6}, "structure": {"cell": {"a": 4.839, "c": 7.533}, "sites": [["Ac", "2d", "1/3", "2/3", 0.2482], ["Se", "1a", 0, 0, 0], ["S", "2d", "1/3", "2/3", 0.6445]], "relaxed_in": "r²SCAN+rVV10", "starting_structure": "a calculated one from the Alexandria database"}, "ground_state": {"method": "r²SCAN+rVV10", "program": "dft", "energy_above_hull_meV_per_atom": 23, "magnetic_order": "none"}, "notes_on_the_results": {"notes": ["Every transition is moved up by 0.45 eV, which makes the least direct gap 3.64 eV, as in HSE06. The band gap in HSE06 is 3.24 eV, and without phonons nothing is absorbed between the two.", "The transition across r²SCAN+rVV10's least direct gap, at Γ, is allowed: its Kane energy 2|p|²/m is 2.84 eV, as a mean over polarisations (2.9 across c and 2.7 along c). That is summed over the 3 transitions within about 0.03 eV of the lowest.", "The polarisations' onsets lie close together: their spread, from where one reaches 1 per μm to where all do, is 0.01 eV.", "Up to 11 eV, the mean ε₂, smoothed by 0.1 eV, has peaks of 10 at 5.9 eV and 11 at 6.5 eV.", "Spin–orbit coupling, which is left out, narrows the least direct gap by 0.17 eV, and may move the onsets by as much.", "The remaining notes are on the crystal's structure and ground state.", "The crystal lies 23 meV per atom above another structure of this formula, one from our own calculations in space group Pnma."]}, "run_times": {"this_property": ["HSE06 single point with band energies (5 atoms, 75 k-points, bands at 5 k-points): 3.1 min on 16 vCPUs (AMD EPYC).", "r²SCAN+rVV10 single point with independent-particle optics, 2 runs (5 atoms, 144 k-points): 38 s (1 k-point for the optics, 36 empty bands) and 11 min (52 empty bands, k·p interpolation between the k-points) on 4 vCPUs (Intel Xeon).", "Together these used 96 vCPU-minutes."]}}